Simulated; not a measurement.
{"formula": "TaPd5Al4", "space_group": "P4/mmm", "property": "optical response and colour of a metal", "method": {"name": "r²SCAN", "program": "dft", "known_error": "In our tests on 21 metals, its reflectance near 633 nm missed the measured one by 4 percentage points in the median, but by 19 to 28 in copper, TiN and AuAl₂, and in an earlier test by 38 in VN."}, "notes": ["The spectrum is that of independent particles, without local fields or spin–orbit coupling. The free electrons' damping isn't calculated, but taken as 0.1 eV. The transitions between bands are smeared by 0.1 eV, and their lifetimes, which would smooth peaks and dips, are left out.", "A reflectance is a flat surface's at normal incidence, and the colour is that of its mirror reflection in daylight. They and ε are means over polarisations. The film is free-standing and has that mean ε, and the sunlight is AM1.5G. The sphere is far smaller than the wavelength, and a value for a range is a mean over photon energy. The dip is the lowest clear local minimum from 390 to 750 nm, and its place is only rough.", "The lowest plasmon is taken as the first energy at which ε₁ rises through zero with an ε₂ under 2, or under 5 if that zero is sharp. The strongest peak of energy loss can lie far higher. Over 8 eV ε₁ often grazes zero, so the plasmon can be many eV wide, and another zero could have counted. Its energy hasn't been tested against measurement."], "structure": {"cell": {"a": 2.967, "c": 16.533}, "sites": [["Ta", "1a", 0, 0, 0], ["Pd", "1d", 0.5, 0.5, 0.5], ["Pd", "2h", 0.5, 0.5, 0.1181], ["Pd", "2h", 0.5, 0.5, 0.307], ["Al", "2g", 0, 0, 0.2107], ["Al", "2g", 0, 0, 0.4037]], "relaxed_in": "r²SCAN", "starting_structure": "a calculated one from the Alexandria database"}, "values": {"unscreened_plasma_energy_of_free_electrons_eV": 6.72, "least_unscreened_plasma_energy_over_polarisations_eV": 5.83, "polarisation_of_plasmon_and_onset": "across c", "lowest_plasmon_eV": 17.74, "interband_onset_eV": null, "reflectance_percent": {"450 nm": 29, "550 nm": 51, "633 nm": 65, "650 nm": 65}, "permittivity_at_633_nm": {"ε1": -8.6, "ε2": 8.6}, "dip_in_reflectance": {"wavelength_nm": 460, "reflectance_percent": 29}, "interband_ε2": {"0.5 eV": 53, "0.75 eV": 34, "1 eV": 19, "1.25 eV": 10, "1.5 eV": 6.4, "2 eV": 7.1, "3 eV": 7.5, "5 eV": 7.1}, "plasmonic_quality_−ε1/ε2_at_633_nm": 1.0, "colour_CIELAB": {"L*": 77, "a*": 6, "b*": 25, "C*": 26}, "sunlight_absorbed_by_an_opaque_piece_percent": 31, "daylight_through_a_10_nm_film_percent": 53, "width_of_hyperbolic_range_eV": 0.0, "absorption_of_a_small_sphere_in_water_um2_per_um3": {"400 to 700 nm": 29, "700 to 1350 nm": 3.9}, "mean_interband_ε2_from_800_to_2500_nm": 22}, "ground_state": {"method": "r²SCAN", "program": "dft", "energy_above_hull_meV_per_atom": 61, "magnetic_order": "none"}, "notes_on_the_results": {"notes": ["The free electrons' plasma energy is 6.72 eV (7.1 across c and 5.8 along c). The plasmon is given for light polarised across c, where the crystal conducts best. That polarisation's ε₁ first rises through zero at 2.51 eV, but with an ε₂ of 6.5 that is too damped to count as a plasmon. The lowest zero that is sharp, or has little loss, is the plasmon at 17.74 eV.", "Up to 8 eV, the mean ε₂ of the transitions between bands has local peaks of 8.4 at 1.9 eV and 10 at 3.8 eV. For light polarised across c, the ε₂ of the transitions between bands is already over 1 at 0.3 eV, the lowest energy that is looked at, so no onset is given. A clear window, in which it stays under 1 just above the plasmon, is looked for only where the plasmon lies under 5 eV.", "At 633 nm, by axis, ε is −6.1 + 6.7i across c and −14 + 13i along c. Depending on the polarisation, it reflects 61% across c and 73% along c, a contrast of 11 points by the unrounded values.", "Between 0.5 and 5 eV, a small sphere of it in water absorbs with its most prominent peak at 2.38 eV, where its cross-section for each volume is 43 μm² per μm³ and ε is −3.6 + 4.3i for the polarisation that absorbs most. By 5 eV that cross-section has risen further, to 57. The sphere's plasmon needs ε₁ near −3.5 and a small ε₂.", "From 5.64 eV to 6.31 eV, ε₁ is negative for one polarisation and positive for another, and that is the widest of several such stretches. But to count as hyperbolic it has to be larger in size than ε₂ in both, and no such range is 0.05 eV wide. Within that stretch it comes nearest at 6.00 eV, where ε is −0.57 + 6.8i across c and 1.1 + 6.6i along c."]}, "run_times": {"this_property": ["r²SCAN single point with independent-particle optics (10 atoms, 484 k-points, 242-point k-mesh for the optics, 136 bands, k·p interpolation between the k-points): 2.2 min on 4 vCPUs (AMD EPYC)."]}}